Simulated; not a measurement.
{"formula": "Fe4Ni3", "space_group": "P6/mmm", "property": "magnetocrystalline anisotropy and orbital moments", "method": {"name": "r²SCAN with spin–orbit coupling, in the projected form, by second variation, summed by tetrahedra", "program": "dft", "known_error": "On 20 ferromagnetic metals in our tests, given their measured structures and orders, it had the measured easy direction for 16 and the anisotropy constant within a factor of two for 10, but another order can reverse its sign. r²SCAN has no unique form for spins that can tilt. On 60 random magnets with small cells, in the DFT code but with smearing, older PAW data and coarser k-meshes, the spin–orbit part in its multicollinear form, which we trust less, differed from the projected form's by a median of 21%, and had the other sign for 6. In the projected form, second variation came within 10% of self-consistent runs for 56 of the 58 of those that had both."}, "notes": ["The anisotropy is for 0 K, and includes the dipolar energy. We haven't tested the orbital moments against measurements.", "An element's sites are numbered as they come in the structure.", "The remaining notes are on the crystal's structure and ground state.", "r²SCAN puts the magnetic metals Cr, Fe and Co too low in energy beside many of their compounds, so one that has been made can seem unstable, most of all where that element is among its competing phases.", "r²SCAN can give a metal moments that are too large, or that the real one lacks, and can choose the wrong order."], "caution": "The crystal's structure or ground state is in some doubt; see the notes after the results.", "values": {"anisotropy_constant_MJ_per_m3": -2.57, "anisotropy_energy_meV_per_magnetic_atom": -0.19, "easy_plane_at_right_angles_to": "c", "direction_is_clear_of_the_k_point_error": true, "field_that_turns_it_out_of_the_plane_T": 3.3, "spin_magnetisation_T": 1.94, "orbital_moments_μB": {"spins along c": {"Fe1": 0.062, "Fe2": 0.045, "Ni": 0.039}, "spins along a": {"Fe1": 0.06, "Fe2": 0.054, "Ni": 0.049}}}, "structure": {"cell": {"a": 4.565, "c": 4.488}, "sites": [["Fe", "2c", "1/3", "2/3", 0], ["Fe", "2e", 0, 0, 0.2448], ["Ni", "3g", 0.5, 0, 0.5]], "relaxed_in": "r²SCAN", "starting_structure": "a calculated one from the Alexandria database"}, "ground_state": {"method": "r²SCAN", "program": "dft", "energy_above_hull_meV_per_atom": 87, "magnetic_order": "ferromagnetic"}, "notes_on_the_results": {"notes": ["Spin–orbit coupling is added to the collinear state by second variation. In r²SCAN the spin moments within atomic spheres are Fe1 3.12, Fe2 2.88, Ni 0.77 μB. The magnetic atoms are taken to be those of Fe1, Fe2 and Ni.", "The spins lie in the plane at right angles to c. Along c they cost 0.185 meV per magnetic atom more, so K = −2.57 MJ/m³, to within about 0.06 from the k-points and how they are summed.", "In meV per magnetic atom, the energy along a less that along c is made of −0.182 from spin–orbit coupling in second variation with smearing, −0.009 from removing the smearing and +0.005 from the dipolar fields between the atoms (without a sample's shape). Half the change in each element's spin–orbit energy is Fe −0.103, Ni −0.077. That splits what two elements cause together equally between them, and would add up to the first part if second order were exact.", "Orbital moments are means over a site's atoms, projected on orthogonalised (Löwdin) atomic orbitals, in second variation, and positive where parallel to the atom's spin.", "As a magnet it has no easy axis, and so no magnetic hardness.", "The dipolar part is summed over the spin density of the run without spin–orbit coupling. It leaves out each atom's field on itself, taking an atom to be all the points that lie nearest to it.", "In its projected form, r²SCAN sees the spin density only along the direction that is being tested, so a tilt of the spins away from that direction has no exchange field.", "The finest k-mesh has 4,608 points. The directions' energies are summed on it by tetrahedra, which have no smearing but converge more slowly with the k-mesh. The density, the spin and orbital moments and the elements' shares have a Gaussian smearing of 0.1 eV. The PAW data and the cutoff, of 561 eV, are the defaults of the DFT code.", "The remaining notes are on the crystal's structure and ground state.", "Another structure of this formula, one from Alexandria in space group P-1, lies 58 meV per atom below the crystal."]}, "run_times": {"this_property": ["r²SCAN single point (7 atoms, 576 k-points, spin-polarised): 14 s on 4 vCPUs (Intel Xeon).", "NumPy and SciPy, dipolar sum over the spin density: 3 s on 4 vCPUs (Intel Xeon).", "r²SCAN single point with force-theorem magnetic anisotropy, continued from the converged state (7 atoms, 576 k-points, 4,608-point k-mesh for the non-self-consistent bands, spin-polarised): 2.1 min on 4 vCPUs (Intel Xeon).", "Together these used 9.6 vCPU-minutes."]}}